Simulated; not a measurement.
{"formula": "PdCrO2", "space_group": "R-3m", "property": "the elastic constants, and the bulk, shear and Young's moduli", "method": {"name": "small strains, starting from the crystal as relaxed in BLYP", "program": "our DFT code", "run_in": "BLYP", "as_run": ["Our DFT code strained the relaxed crystal, in BLYP."], "by_quantity": ["bulk modulus: BLYP, Hill's mean"], "in_general": "The cell is strained slightly along each independent direction, its atoms are relaxed, and the elastic constants are read from the stresses, in the ground state's own method and magnetic order. The moduli are Hill's means for a dense polycrystal at 0 K. They say how a perfect crystal gives at first, and nothing of when it yields or breaks. Our DFT code, VASP or ABINIT gives the forces and stresses, and our own scripts fit the constants to them. Outside our DFT code they also relax the atoms, and they correct VASP's stress for its cutoff.", "caveats": ["The ground state's runs didn't search the filling of the open d or f shell, so a state of lower energy, perhaps with a gap, may have been missed."]}, "notes": ["Our DFT code strained the relaxed crystal, in BLYP."], "values": {"bulk_modulus_in_GPa": 154, "shear_modulus_in_GPa": 64, "Young's_modulus_in_GPa": 168}, "structure": {"cell": {"a": 2.985, "c": 18.476}, "sites": [["Pd", "3a", 0, 0, 0], ["Cr", "3b", 0, 0, 0.5], ["O", "6c", 0, 0, 0.1115]], "relaxed_in": "BLYP", "starting_structure": "a calculated one from the Materials Project"}, "notes_on_the_results": {"notes": ["Elastic constants in GPa (atoms relaxed under strains of about 2%, x along a and y in the plane of a and b, averaged over magnetic domains): C₁₁ = 210, C₁₂ = 87.0, C₁₃ = 113, C₃₃ = 423, C₄₄ = 49.6, C₁₄ = −5.4.", "A polycrystal, by Hill's mean: bulk modulus 154 GPa, shear modulus 63.8 GPa, Young's modulus 168 GPa, Poisson's ratio 0.32."]}, "run_times": {"this_calculation": ["Our DFT code, BLYP relaxation in a fixed cell for the elastic constants, 9 runs (16 atoms, 720 k-points, spin-polarised): from 63 s (3 steps) to 9.3 min (5 steps) on 16 vCPUs (AMD EPYC), summing to 37 min."]}}